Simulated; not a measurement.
{"formula": "CuGaSe2", "space_group": "I-42d", "property": "the elastic constants, and the bulk, shear and Young's moduli", "method": {"name": "small strains, starting from the crystal as relaxed in RPBE", "program": "our DFT code", "run_in": "RPBE", "as_run": ["Our DFT code strained the relaxed crystal, in RPBE."], "in_general": "The cell is strained slightly along each independent direction, its atoms are relaxed, and the elastic constants are read from the stresses, in the ground state's own method and magnetic order. The moduli are Hill's means for a dense polycrystal at 0 K. They say how a perfect crystal gives at first, and nothing of when it yields or breaks. Our DFT code, VASP or ABINIT gives the forces and stresses, and our own scripts fit the constants to them. Outside our DFT code they also relax the atoms, and they correct VASP's stress for its cutoff."}, "notes": ["Our DFT code strained the relaxed crystal, in RPBE."], "values": {"bulk_modulus_in_GPa": 52, "shear_modulus_in_GPa": 27, "Young's_modulus_in_GPa": 70}, "structure": {"cell": {"a": 5.746, "c": 11.392}, "sites": [["Cu", "4a", 0, 0, 0], ["Ga", "4b", 0, 0, 0.5], ["Se", "8d", 0.2455, 0.25, 0.125]], "relaxed_in": "RPBE", "starting_structure": "a measured one from the Crystallography Open Database"}, "notes_on_the_results": {"notes": ["Elastic constants in GPa (atoms relaxed under strains of about 2%, x along a and y in the plane of a and b): C₁₁ = 75.8, C₁₂ = 40.7, C₁₃ = 41.0, C₃₃ = 75.8, C₄₄ = 37.0, C₆₆ = 37.1.", "A polycrystal, by Hill's mean: bulk modulus 52.5 GPa, shear modulus 27.4 GPa, Young's modulus 70.0 GPa, Poisson's ratio 0.28."]}, "run_times": {"this_calculation": ["Our DFT code, RPBE relaxation in a fixed cell for the elastic constants, 4 runs (8 atoms, 12×12×12 k-mesh): from 57 s (5 steps) to 4.4 min (6 steps) on 16 vCPUs, summing to 10 min."]}}